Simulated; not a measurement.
{"formula": "Y8CoIr2", "space_group": "C2/m", "property": "optical response and colour of a metal", "method": {"name": "r²SCAN", "program": "dft", "known_error": "In our tests on 21 metals, its reflectance near 633 nm missed the measured one by 4 percentage points in the median, but by 19 to 28 in copper, TiN and AuAl₂, and in an earlier test by 38 in VN."}, "notes": ["The spectrum is that of independent particles, without local fields or spin–orbit coupling. The free electrons' damping isn't calculated, but taken as 0.1 eV. The transitions between bands are smeared by 0.1 eV, and their lifetimes, which would smooth peaks and dips, are left out.", "A reflectance is a flat surface's at normal incidence, and the colour is that of its mirror reflection in daylight. They and ε are means over polarisations. The film is free-standing and has that mean ε, and the sunlight is AM1.5G. The sphere is far smaller than the wavelength, and a value for a range is a mean over photon energy.", "The lowest plasmon is taken as the first energy at which ε₁ rises through zero with an ε₂ under 2, or under 5 if that zero is sharp. The strongest peak of energy loss can lie far higher. Over 8 eV ε₁ often grazes zero, so the plasmon can be many eV wide, and another zero could have counted. Its energy hasn't been tested against measurement.", "The remaining notes are on the crystal's structure and ground state.", "r²SCAN puts the magnetic metals Cr, Fe and Co too low in energy beside many of their compounds, so one that has been made can seem unstable, most of all where that element is among its competing phases."], "values": {"unscreened_plasma_energy_of_free_electrons_eV": 2.1, "least_unscreened_plasma_energy_over_polarisations_eV": 1.61, "polarisation_of_plasmon_and_onset": "in the direction in which the crystal conducts best", "lowest_plasmon_eV": 12.06, "interband_onset_eV": null, "reflectance_percent": {"450 nm": 50, "550 nm": 52, "633 nm": 50, "650 nm": 51}, "permittivity_at_633_nm": {"ε1": -0.28, "ε2": 16}, "interband_ε2": {"0.5 eV": 65, "0.75 eV": 40, "1 eV": 29, "1.25 eV": 24, "1.5 eV": 22, "2 eV": 16, "3 eV": 10, "5 eV": 5.6}, "plasmonic_quality_−ε1/ε2_at_633_nm": 0.02, "colour_CIELAB": {"L*": 77, "a*": -3, "b*": 2, "C*": 3}, "sunlight_absorbed_by_an_opaque_piece_percent": 45, "daylight_through_a_10_nm_film_percent": 28, "width_of_hyperbolic_range_eV": 0.0, "absorption_of_a_small_sphere_in_water_um2_per_um3": {"400 to 700 nm": 19, "700 to 1350 nm": 6.5}, "mean_interband_ε2_from_800_to_2500_nm": 33}, "structure": {"cell": {"a": 11.94, "b": 8.472, "c": 6.488, "beta": 108.16}, "sites": [["Y", "4i", 0.1352, 0, 0.7474], ["Y", "4i", 0.422, 0, 0.221], ["Y", "8j", 0.151, 0.2028, 0.2497], ["Co", "2a", 0, 0, 0], ["Ir", "4i", 0.3179, 0, 0.5541]], "relaxed_in": "r²SCAN", "starting_structure": "a calculated one from the Alexandria database"}, "ground_state": {"method": "r²SCAN", "program": "dft", "energy_above_hull_meV_per_atom": 90, "magnetic_order": "none"}, "notes_on_the_results": {"notes": ["The free electrons' plasma energy is 2.10 eV (2.7 at 19° from a, 1.8 at 38° from c and 1.6 along b). The plasmon is given for light polarised in the direction in which the crystal conducts best. That polarisation's ε₁ first rises through zero at 1.76 eV, but with an ε₂ of 13 that is too damped to count as a plasmon. The lowest zero that is sharp, or has little loss, is the plasmon at 12.06 eV.", "For light polarised in the direction in which the crystal conducts best, the ε₂ of the transitions between bands is already over 1 at 0.3 eV, the lowest energy that is looked at, so no onset is given. A clear window, in which it stays under 1 just above the plasmon, is looked for only where the plasmon lies under 5 eV.", "At 633 nm, by axis, ε is −2.3 + 18i nearly perpendicular to the ab plane, −1.2 + 18i along b and 2.6 + 13i at 9° from a. Depending on the polarisation, the reflectance runs from 43 to 54%, a contrast of 12 points by the unrounded values.", "The absorption of a small sphere of it in water has no strong, clear peak between 0.5 and 5 eV, but rises to 88 μm² per μm³ by 5 eV. The sphere's plasmon needs ε₁ near −3.5 and a small ε₂.", "From 0.3 eV, the lowest energy that is looked at, to 2.45 eV, ε₁ is negative for one polarisation and positive for another, and that is the widest of several such stretches. But to count as hyperbolic it has to be larger in size than ε₂ in both, and no such range is 0.05 eV wide. Within that stretch it comes nearest at 0.84 eV, where ε is −21 + 30i at 36° from a and 11 + 38i along b."]}, "run_times": {"this_property": ["r²SCAN single point with independent-particle optics (11 atoms, 196 k-points, 98-point k-mesh for the optics, 210 bands, k·p interpolation between the k-points): 82 s on 16 vCPUs (Intel Xeon)."]}}